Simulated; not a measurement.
{"formula": "CuMgInTe3", "space_group": "Cm", "property": "point defect", "of": {"defect": "N on Te's site", "site": ["Te", "2a", 0.8448, 0, 0.5957]}, "method": {"name": "DD-RSH-CAM supercell at one k-point, with the atoms held where r²SCAN+rVV10 left them after a search in PBEsol, and corrected for its size", "program": "VASP 6.6.1, with our DFT code for the band gap and the permittivities, and pydefect 0.10.1 for the correction", "known_error": "Four deep acceptors' levels were 0.4 to 1.2 eV deeper than measured."}, "notes": ["VASP then ran DD-RSH-CAM on four of the defect's structures and on the perfect cell, with the atoms held. Those are the states that were stable in r²SCAN or might become so, and the hybrid hasn't tested any other charge. The valence-band top is the perfect cell's highest level, moved by r²SCAN's step from its k-point to the true top, and the gap of 1.9 eV is DD-RSH-CAM's by our DFT code. These values leave out spin–orbit coupling, which narrows the ground state's gap by 0.12 eV. DD-RSH-CAM's share of exact exchange falls from 100% at short range to 12% at long range, which is the inverse of the crystal's electronic permittivity, and is half way between at 0.4 Å. In our tests DD-RSH-CAM gives Cu₂O its measured gap, but makes those of CuCl, CuBr and CuI 0.5 to 0.8 eV too wide.", "Only the nearest neighbours are listed, so longer bonds may be left out.", "The remaining notes are on the crystal's structure and ground state.", "r²SCAN+rVV10 puts Cu's and Ag's filled d levels too high, so such a compound's gap is typically 0.6 to 1.1 eV too narrow, and can close.", "With spin–orbit coupling a gap in r²SCAN+rVV10 is usually too narrow, so it needn't be nearer the real one than the gap without."], "caution": "Some of these results are doubtful; see the notes after them.", "values": {"host_band_gap_eV": 1.85, "stable_charges": [0, -1], "transition_levels": [{"charges": "0/-1", "above_valence_band_eV": 0.69, "below_conduction_band_eV": 1.16}]}, "structure": {"cell": {"a": 14.748, "b": 4.443, "c": 6.277, "beta": 115.18}, "sites": [["Cu", "2a", 0, 0, 0], ["Mg", "2a", 0.3384, 0, 0.3245], ["In", "2a", 0.6631, 0, 0.6373], ["Te", "2a", 0.1572, 0, 0.9131], ["Te", "2a", 0.4985, 0, 0.2042], ["Te", "2a", 0.8448, 0, 0.5957]], "relaxed_in": "r²SCAN+rVV10", "starting_structure": "a calculated one, made by putting other elements into a structure from the Materials Project or the Crystallography Open Database and relaxing it with the learned potential PET-OMat"}, "ground_state": {"method": "r²SCAN+rVV10", "program": "our DFT code", "energy_above_hull_meV_per_atom": 27, "magnetic_order": "none"}, "notes_on_the_results": {"notes": ["Charges from +1 to −1 were calculated, in a supercell of 48 atoms whose images lie 10.9 Å apart. There, at one mean-value k-point, away from Γ, VASP relaxed twelve defect structures with PBEsol, and then, with r²SCAN+rVV10, the best at each charge that the defect held. A relaxation stops, often at its first step in the second functional, once it is predicted to gain under 4 meV more in the first or 8 meV in the second, and that gain is counted. One that runs out of steps may have up to 50 meV left. The size correction (after Kumagai and Oba) uses a static permittivity of 10.5 to 11.0 by axis. Of three sites it is on the one that is lowest at a charge of −1, by 0.33 and 0.62 eV in PBEsol. Its other charges were started only there, and on another site its levels may differ.", "As the Fermi level rises through the gap, the defect's charge goes from 0 to −1. (0/−1) lies 0.69 eV above the valence-band top and 1.16 eV below the conduction-band bottom. No positive state was found to be stable in the gap.", "Counting from the valence-band top, the study from r²SCAN+rVV10's energies, in HSE06's gap of 1.4 eV, has (0/−1) shallow, about 0.051 eV from the valence-band top by a hydrogen-like model.", "At a charge of −1, it has 1 Cu at 1.96 Å, 2 Mg at 2.03 Å and 1 In at 2.16 Å, where Te had 1 Cu at 2.60 Å, 2 Mg at 2.78 Å and 1 In at 2.80 Å, and one Cu atom has moved 0.8 Å towards the defect's site. At a charge of 0, with one unpaired electron and 89% of the atoms' spin on one Cu, it has 1 Cu at 1.96 Å, 2 Mg at 2.04 Å and 1 In at 2.16 Å, where Te had 1 Cu at 2.60 Å, 2 Mg at 2.78 Å and 1 In at 2.80 Å, and one Cu atom has moved 0.8 Å towards the defect's site.", "At a charge of −1, DD-RSH-CAM leaves a force of 0.8 eV/Å, net of any in the perfect cell, on an atom, so that state might gain up to some tenths of an eV by relaxing."]}, "run_times": {"this_property": ["Our DFT code, r²SCAN DFPT permittivity and Born charges with their ground state (6 atoms, 135 k-points, further k-points of its own for the field's response): 55 s on 16 vCPUs (AMD EPYC).", "Our DFT code, RPA@r²SCAN dielectric matrix at one q-point with its ground state (6 atoms, 4 k-points, 776 empty bands, 150 eV screening cutoff): 22 s on 16 vCPUs (Intel Xeon).", "Our DFT code, DD-RSH-CAM single point (6 atoms, 72 k-points): 45 s on 16 vCPUs (AMD EPYC).", "Our DFT code, DD-RSH-CAM's screened stand-in single point with band energies (6 atoms, 72 k-points, bands at 3 k-points): 69 s on 16 vCPUs (AMD EPYC).", "Our DFT code, r²SCAN single point, 2 runs (6 atoms): 12 s (48 k-points) and 22 s (192 k-points) on 4 vCPUs (AMD EPYC).", "Our DFT code, r²SCAN single point with band energies, 2 runs (6 atoms, 135 k-points): 18 s (bands at 22 k-points) and 35 s (bands at 164 k-points) on 4 vCPUs (AMD EPYC).", "Our DFT code, HSE06 single point with band energies (6 atoms, 72 k-points, bands at 3 k-points): 80 s on 16 vCPUs (AMD EPYC).", "Our DFT code, r²SCAN single point with band energies (6 atoms, 135 k-points, bands at 4 k-points): 12 s on 4 vCPUs (Intel Xeon 6975P-C).", "Our DFT code, r²SCAN DFPT Γ-point phonons, permittivity and Born charges with their ground state (6 atoms, 135 k-points, further k-points of its own for the field's response): 4.6 min on 4 vCPUs (Intel Xeon 6975P-C).", "pydefect, finite-size charge corrections, 16 runs: 1 to 3 s each on 4 vCPUs, summing to 35 s.", "Its runs, timed or not, include those on the perfect crystal, and the semilocal search for the defect's structures."]}}